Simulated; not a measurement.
{"formula": "Ba5Ge2Sb", "space_group": "I4/mcm", "property": "magnetic ground state among collinear orders", "method": {"name": "r²SCAN", "program": "dft", "known_error": "On insulators without a U in our tests, it told rightly whether a magnet has a net moment or is an antiferromagnet in 124 of 135, missed measured ordered moments by 0.4 μB on average, and gave an order to 9 of 22 that really have none. Its competing phases and elements may have used any of our builds. Put on one zero, their energies agreed within 0.13 meV per atom in nine of ten, but about one magnetic run in fifty ended in another state."}, "notes": ["The moments are spins alone, and a site's is that within a sphere whose radius is about 0.4 of its atom's shortest bond.", "A label such as Ba2 counts that element's sites, in the structure's order.", "The values leave out spin–orbit coupling."], "caution": "Some of these results are doubtful; see the notes after them.", "values": {"magnetic_order": "antiferromagnetic", "kind_of_order_is_decided_in_this_method": true, "net_moment_μB_per_formula_unit": 0.0, "site_moments_μB": {"Ba2": [0.05, -0.05], "Sb": [0.02, -0.02]}, "list_of_orders": [{"order": "the ground state's order (spins opposed in none of the Ba2–Ba2 pairs at 4.03 Å, all at 4.57 Å and none at 4.62 Å)", "energy_meV_per_magnetic_atom": -3.4}, {"order": "spins opposed in half of the Ba2–Ba2 pairs at 4.03 Å, half at 4.57 Å and half at 4.62 Å", "energy_meV_per_magnetic_atom": -3.1}, {"order": "spins opposed in all of the Ba2–Ba2 pairs at 4.03 Å, all at 4.57 Å and all at 4.62 Å", "energy_meV_per_magnetic_atom": -3.0}, {"order": "spins opposed in half of the Ba2–Ba2 pairs at 4.03 Å, none at 4.57 Å and half at 4.62 Å", "energy_meV_per_magnetic_atom": -1.0}, {"order": "parallel spins", "energy_meV_per_magnetic_atom": 0}]}, "structure": {"cell": {"a": 8.829, "c": 16.189}, "sites": [["Ba", "4c", 0, 0, 0], ["Ba", "16l", 0.1729, 0.6729, 0.1407], ["Ge", "8h", 0.3911, 0.8911, 0], ["Sb", "4a", 0, 0, 0.25]], "relaxed_in": "r²SCAN", "starting_structure": "a calculated one from the Alexandria database"}, "ground_state": {"method": "r²SCAN", "program": "dft", "energy_above_hull_meV_per_atom": 6}, "notes_on_the_results": {"notes": ["By their coarse meshes of k-points, the list's energies can be several meV off.", "Spins are parallel out to 4.32 Å, and opposed in all of the Ba2–Ba2 pairs at 4.56 Å and in none at 4.62 Å. Each spin is spread over several atoms or lies between them. The spin density's absolute value adds up to 0.94 μB per formula unit, and the moments within atomic spheres, without their signs, to 0.21. The state that counts as parallel spins has a net moment of 1.00 μB per formula unit.", "This is the lowest state found from 17 collinear starts. The list's distances and energies, per magnetic atom, are from rougher runs with fewer k-points, on the structure relaxed from parallel spins. With the two compared states relaxed and with the full k-points, this state lies 3.1 meV per magnetic atom below parallel spins. Most of the moment lies outside the spheres of the atoms that count as magnetic, so these energies aren't couplings between those atoms' spins. The list leaves out the starts that lost their opposed spins, or that were compared only on other k-points, and some higher states. The atoms that count as magnetic here are 4/5 of the Ba.", "The ground state's band edges weren't searched for again with spin–orbit coupling, so its gap with that may be too wide."]}}